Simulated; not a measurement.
{"series": "Wet etching of Si(OSiH₃)₂(SiH₃)–OSiH₃, with 3 further water molecules", "what_changes": "the etchant", "about": "These values are gathered from the members' own records, and the series may have further members that aren't given here. A pair of members is compared in the methods that have both. The methods disagree on it if two put it in opposite orders, each by more than any stated margin, and it's otherwise too close to tell if one is within that margin. Signs are counted likewise. A percentage is null where the mean size is within the margin. Agreement between methods doesn't show that they're right.", "quantities": [{"quantity": "the free-energy barrier at 25 °C, in kJ/mol, as the largest rise from the separate reactants, their complex or an intermediate", "methods_and_checks": ["Each cluster is a free molecule, whose name gives the bond that breaks after a dash, or as atoms 1 and 2 of its SMILES, and one step's rate isn't a film's etch rate. The functionals' values are def2-TZVPD single points by PySCF 2.15.1, in SMD water unless another continuum is named, on B3LYP-D4's structures, which a learned potential proposed, and with B3LYP-D4's vibrations. Any CCSD(T) is Psi4 1.11's DLPNO, with MP2's correction to the basis limit and ωB97M-V's solvation. The separate reactants are the cluster alone, and the etchant with its waters, each at 1 mol/L but for water, which is pure. Every method's barrier is along the path whose top is the lowest found by ωB97M-V, though it may start from a minimum beside that path, and every method's highest free energy is on that same path, which needn't be the lowest by the other methods. These calculations missed their check against measurements. ωB97M-V's barriers are 13 kJ/mol (17%) off on average for molecules in water, and order 49 of 53 clearly different pairs rightly, but its differences are about as far off as the measured ones are large. Against films' etch rates it's 27 kJ/mol (30%) off for Si, Ge and their compounds, and 44 (54%) too low for metals' oxides. It orders only 24 of 35 clear pairs of films rightly, and wrongly makes nitride faster than silica in dilute HF, and Ge slower than Si in H₂O₂.", {"for": ["OH⁻", "H₃O⁺ (hydrolysis)", "water, helped by H₃PO₄"], "about": "Water's own path also runs in such a bath, so a barrier above water's doesn't mean that this etchant slows the step."}, {"for": ["H₃O⁺ (hydrolysis)"], "about": "H₃O⁺ has to stay beside the bond, and one of its own few waters attacks, so its barrier is probably higher than in a bath. "}, {"for": ["HF with H₃O⁺"], "about": "The etchant's parts start together, and the cost of bringing them together from a dilute bath is left out."}], "members": [{"member": "water", "note": "Associative.", "ωB97M-V": 96.6, "PBE0-D3(BJ)": 91.2, "r²SCAN-D4": 81.8, "LC-ωPBE-D3(BJ)": 94.5, "ωB97M-V in C-PCM": 107.4}, {"member": "OH⁻", "note": "Associative.", "ωB97M-V": 41.4, "PBE0-D3(BJ)": 49.9, "r²SCAN-D4": 39.9, "LC-ωPBE-D3(BJ)": 51.0, "ωB97M-V in C-PCM": 46.8}, {"member": "H₃O⁺ (hydrolysis)", "note": "Associative.", "PBE0-D3(BJ)": 98.4, "LC-ωPBE-D3(BJ)": 96.0, "ωB97M-V in C-PCM": 97.2}, {"member": "HF", "note": "Associative.", "ωB97M-V": 57.9, "PBE0-D3(BJ)": 62.3, "r²SCAN-D4": 50.6, "LC-ωPBE-D3(BJ)": 60.6, "ωB97M-V in C-PCM": 71.7}, {"member": "F⁻", "note": "Associative.", "ωB97M-V": 68.5, "PBE0-D3(BJ)": 74.8, "r²SCAN-D4": 63.8, "LC-ωPBE-D3(BJ)": 79.2, "ωB97M-V in C-PCM": 67.7}, {"member": "HF₂⁻", "note": "Associative.", "ωB97M-V": 61.1, "PBE0-D3(BJ)": 67.6, "r²SCAN-D4": 58.0, "LC-ωPBE-D3(BJ)": 68.9, "ωB97M-V in C-PCM": 61.6}, {"member": "HF with H₃O⁺", "note": "Associative. Its zero leaves out the coming together of HF and H₃O⁺ from a dilute bath, whose free energy is +21 kJ/mol by ωB97M-V at 1 mol/L, from three waters round each.", "ωB97M-V": 63.0, "PBE0-D3(BJ)": 68.6, "r²SCAN-D4": 63.4, "LC-ωPBE-D3(BJ)": 64.9, "ωB97M-V in C-PCM": 72.8}, {"member": "H₃PO₄", "note": "Associative.", "ωB97M-V": 76.5, "PBE0-D3(BJ)": 75.3, "r²SCAN-D4": 72.9, "LC-ωPBE-D3(BJ)": 73.7, "ωB97M-V in C-PCM": 84.4}, {"member": "water, helped by H₃PO₄", "note": "Direct.", "ωB97M-V": 96.8, "PBE0-D3(BJ)": 95.9, "r²SCAN-D4": 91.2, "LC-ωPBE-D3(BJ)": 90.3, "ωB97M-V in C-PCM": 103.9}]}, {"quantity": "the path's highest free energy above the separate reactants at 25 °C, in kJ/mol", "methods_and_checks": ["Each cluster is a free molecule, whose name gives the bond that breaks after a dash, or as atoms 1 and 2 of its SMILES, and one step's rate isn't a film's etch rate. The functionals' values are def2-TZVPD single points by PySCF 2.15.1, in SMD water unless another continuum is named, on B3LYP-D4's structures, which a learned potential proposed, and with B3LYP-D4's vibrations. Any CCSD(T) is Psi4 1.11's DLPNO, with MP2's correction to the basis limit and ωB97M-V's solvation. The separate reactants are the cluster alone, and the etchant with its waters, each at 1 mol/L but for water, which is pure. Every method's barrier is along the path whose top is the lowest found by ωB97M-V, though it may start from a minimum beside that path, and every method's highest free energy is on that same path, which needn't be the lowest by the other methods. These calculations missed their check against measurements. ωB97M-V's barriers are 13 kJ/mol (17%) off on average for molecules in water, and order 49 of 53 clearly different pairs rightly, but its differences are about as far off as the measured ones are large. Against films' etch rates it's 27 kJ/mol (30%) off for Si, Ge and their compounds, and 44 (54%) too low for metals' oxides. It orders only 24 of 35 clear pairs of films rightly, and wrongly makes nitride faster than silica in dilute HF, and Ge slower than Si in H₂O₂.", {"for": ["OH⁻", "H₃O⁺ (hydrolysis)", "water, helped by H₃PO₄"], "about": "Water's own path also runs in such a bath, so a barrier above water's doesn't mean that this etchant slows the step."}, {"for": ["H₃O⁺ (hydrolysis)"], "about": "H₃O⁺ has to stay beside the bond, and one of its own few waters attacks, so its barrier is probably higher than in a bath. "}, {"for": ["HF with H₃O⁺"], "about": "The etchant's parts start together, and the cost of bringing them together from a dilute bath is left out."}], "members": [{"member": "water", "ωB97M-V": 96.6, "PBE0-D3(BJ)": 91.2, "r²SCAN-D4": 81.8, "LC-ωPBE-D3(BJ)": 94.5, "ωB97M-V in C-PCM": 107.4}, {"member": "OH⁻", "ωB97M-V": 41.4, "PBE0-D3(BJ)": 49.9, "r²SCAN-D4": 39.9, "LC-ωPBE-D3(BJ)": 51.0, "ωB97M-V in C-PCM": 46.8}, {"member": "H₃O⁺ (hydrolysis)", "PBE0-D3(BJ)": 98.4, "LC-ωPBE-D3(BJ)": 96.0, "ωB97M-V in C-PCM": 97.2}, {"member": "HF", "ωB97M-V": 57.9, "PBE0-D3(BJ)": 62.3, "r²SCAN-D4": 50.6, "LC-ωPBE-D3(BJ)": 60.6, "ωB97M-V in C-PCM": 71.7}, {"member": "F⁻", "ωB97M-V": 68.5, "PBE0-D3(BJ)": 74.8, "r²SCAN-D4": 63.8, "LC-ωPBE-D3(BJ)": 79.2, "ωB97M-V in C-PCM": 67.7}, {"member": "HF₂⁻", "ωB97M-V": 61.1, "PBE0-D3(BJ)": 67.6, "r²SCAN-D4": 58.0, "LC-ωPBE-D3(BJ)": 68.9, "ωB97M-V in C-PCM": 61.6}, {"member": "HF with H₃O⁺", "ωB97M-V": 63.0, "PBE0-D3(BJ)": 68.6, "r²SCAN-D4": 63.4, "LC-ωPBE-D3(BJ)": 64.9, "ωB97M-V in C-PCM": 72.8}, {"member": "H₃PO₄", "ωB97M-V": 76.5, "PBE0-D3(BJ)": 75.3, "r²SCAN-D4": 72.9, "LC-ωPBE-D3(BJ)": 73.7, "ωB97M-V in C-PCM": 84.4}, {"member": "water, helped by H₃PO₄", "ωB97M-V": 96.8, "PBE0-D3(BJ)": 95.9, "r²SCAN-D4": 91.2, "LC-ωPBE-D3(BJ)": 90.3, "ωB97M-V in C-PCM": 103.9}]}, {"quantity": "the free energy of the whole reaction with the neutral reagent, between separate molecules with no explicit water at 25 °C, in kJ/mol", "methods_and_checks": ["Each cluster is a free molecule, whose name gives the bond that breaks after a dash, or as atoms 1 and 2 of its SMILES, and one step's rate isn't a film's etch rate. The functionals' values are def2-TZVPD single points by PySCF 2.15.1, in SMD water unless another continuum is named, on B3LYP-D4's structures, which a learned potential proposed, and with B3LYP-D4's vibrations. Any CCSD(T) is Psi4 1.11's DLPNO, with MP2's correction to the basis limit and ωB97M-V's solvation. The separate reactants are the cluster alone, and the etchant with its waters, each at 1 mol/L but for water, which is pure.", "Against eight measured equilibria, ωB97M-V's net reactions are 28 kJ/mol (109%) too favourable for the four in which HF replaces a borate's OH, and 6 (47%) off on average for the rest.", {"for": ["HF"], "about": "Against the NBS tables (Wagman et al., J. Phys. Chem. Ref. Data 11, Suppl. 2, 1982), ωB97M-V in SMD hydrates a lone HF 14 kJ/mol (43%) too weakly, and a water 4 kJ/mol (16%) too strongly, which by itself makes the side with HF too high."}], "members": [{"member": "water", "ωB97M-V": 8.2, "PBE0-D3(BJ)": 9.0, "r²SCAN-D4": 6.1, "LC-ωPBE-D3(BJ)": 11.7, "CCSD(T)": 10.2, "ωB97M-V in C-PCM": 8.4}, {"member": "HF", "ωB97M-V": -27.3, "PBE0-D3(BJ)": -24.1, "r²SCAN-D4": -29.9, "LC-ωPBE-D3(BJ)": -22.3, "CCSD(T)": -25.4, "ωB97M-V in C-PCM": -24.5}, {"member": "H₃PO₄", "ωB97M-V": 13.0, "PBE0-D3(BJ)": 14.4, "r²SCAN-D4": 15.5, "LC-ωPBE-D3(BJ)": 12.0, "CCSD(T)": 14.7, "ωB97M-V in C-PCM": 17.2}], "agreement": {"margin": 4.0, "all methods": {"on_each_member's_sign": {"agree": 3, "disagree": 0}, "on_each_pair's_order": {"agree": 2, "disagree": 0, "too_close_to_tell": 1}}, "PBE0-D3(BJ) against ωB97M-V": {"on_each_member's_sign": {"agree": 3, "disagree": 0}, "on_each_pair's_order": {"agree": 3, "disagree": 0}, "mean_difference": 1.8, "mean_absolute_difference_as_percent_of_the_mean_size": 11.1, "mean_absolute_difference_in_changes_between_members_as_percent_of_their_mean_size": 6.0}, "r²SCAN-D4 against ωB97M-V": {"on_each_member's_sign": {"agree": 3, "disagree": 0}, "on_each_pair's_order": {"agree": 3, "disagree": 0}, "mean_difference": -0.733, "mean_absolute_difference_as_percent_of_the_mean_size": 14.8, "mean_absolute_difference_in_changes_between_members_as_percent_of_their_mean_size": 12.7}, "LC-ωPBE-D3(BJ) against ωB97M-V": {"on_each_member's_sign": {"agree": 3, "disagree": 0}, "on_each_pair's_order": {"agree": 2, "disagree": 0, "too_close_to_tell": 1}, "mean_difference": 2.5, "mean_absolute_difference_as_percent_of_the_mean_size": 19.6, "mean_absolute_difference_in_changes_between_members_as_percent_of_their_mean_size": 14.9}, "CCSD(T) against ωB97M-V": {"on_each_member's_sign": {"agree": 3, "disagree": 0}, "on_each_pair's_order": {"agree": 3, "disagree": 0}, "mean_difference": 1.87, "mean_absolute_difference_as_percent_of_the_mean_size": 11.5, "mean_absolute_difference_in_changes_between_members_as_percent_of_their_mean_size": 0.7}, "ωB97M-V in C-PCM against ωB97M-V": {"on_each_member's_sign": {"agree": 3, "disagree": 0}, "on_each_pair's_order": {"agree": 3, "disagree": 0}, "mean_difference": 2.4, "mean_absolute_difference_as_percent_of_the_mean_size": 14.8, "mean_absolute_difference_in_changes_between_members_as_percent_of_their_mean_size": 9.9}}}]}